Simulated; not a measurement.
{"formula": "Y2InAs", "space_group": "Cmcm", "property": "orbital make-up of the electronic states", "method": {"name": "r²SCAN+rVV10, with Löwdin's projections of the states", "program": "our DFT code", "known_error": "In our tests on 61 crystals, our DFT code and VASP agreed within 0.05 eV on a centre and 1 point on a share nine times in ten, but another choice of orbitals often changes a share by 10 to 60% of itself, and typically moves a centre by 0.1 eV, or by 0.3 for an early metal's d and 0.7 for a metal's p."}, "notes": ["Our DFT code projects the states on free atoms' orbitals, made orthogonal by Löwdin's method, and our own script averages over energy, so counts and shares are approximate.", "A shell's centre is the mean energy of the middle 80% of its filled states, over all its element's atoms, and its marks are the means around their 10% and 90% points. Its count includes its share of the bonds, so a formally empty shell has one too.", "Energies are from the Fermi level, and states are counted down to −17 eV. A shell may have gaps between its marks, so its centre is a mean and needn't be a level. Weight in a distant band can pull a mark far out, and the centre too.", "Densities of states are of both spins, and are converged to about 5%, except beside narrow peaks and in dips. Those at the Fermi level are averaged over about 0.1 eV, so beside a steep edge they take in its tail.", "The rest of the states lies in shells that aren't named, such as most elements' outer s, or in no orbital, as between the atoms. Most metals' empty p shells aren't projected on, so their neighbours' counts and shares take in part of that weight.", "The d shell of Y is wide enough to take in part of the neighbours' states, so its weight in the filled states and at the Fermi level can be too high.", "These states are calculated without spin–orbit coupling, which would split In 5p."], "structure": {"cell": {"a": 4.245, "b": 23.266, "c": 4.247}, "sites": [["Y", "4c", 0, 0.0699, 0.25], ["Y", "4c", 0, 0.3117, 0.25], ["In", "4c", 0, 0.4579, 0.25], ["As", "4c", 0, 0.1896, 0.25]], "relaxed_in": "r²SCAN+rVV10", "starting_structure": "a calculated one from the Alexandria database"}, "values": {"filled_shells": {"Y 4d": {"electrons_per_atom": 1.9, "centre_eV": null, "lower_mark_eV": null, "upper_mark_eV": -0.3}, "In 5s": {"electrons_per_atom": 1.1, "centre_eV": -5.74, "lower_mark_eV": -7.7, "upper_mark_eV": -2.8}, "In 5p": {"electrons_per_atom": 2.4, "centre_eV": -1.92, "lower_mark_eV": null, "upper_mark_eV": -0.5}, "As 4s": {"electrons_per_atom": 1.5, "centre_eV": -10.73, "lower_mark_eV": -11.1, "upper_mark_eV": -10.3}, "As 4p": {"electrons_per_atom": 4.0, "centre_eV": -2.68, "lower_mark_eV": -3.8, "upper_mark_eV": -1.7}}, "states_at_the_fermi_level_per_eV_per_atom": 0.54, "mean_states_per_eV_per_atom_in_ranges_from_the_fermi_level": {"−1.5 to 0 eV": 0.49, "−0.3 to 0 eV": 0.48, "0 to 0.3 eV": 0.54, "0 to 1.5 eV": 0.44}, "shares_at_the_fermi_level_percent": {"Y 4d": 74, "In 5p": 18, "As 4p": 2, "In 5s": 1, "the rest": 4}, "states_at_the_fermi_level_per_eV_per_atom_of_its_element": {"Y 4d": 0.8, "In 5s": 0.019, "In 5p": 0.4, "As 4s": 0.001, "As 4p": 0.053}}, "ground_state": {"method": "r²SCAN+rVV10", "program": "our DFT code", "energy_above_hull_meV_per_atom": 39, "magnetic_order": "none"}, "notes_on_the_results": {"notes": ["Part of Y 4d lies far down, among the s bands, which pull its lower mark down to −7.1 eV, and can pull its centre too, which comes out at −2.24 eV, so neither is given as a value.", "Part of In 5p lies far down, among the s bands, which pull its lower mark down to −5.5 eV, so that isn't given as a value.", "Within 1.5 eV of the Fermi level the density of states, per eV and atom and averaged over about 0.1 eV, is highest (0.90) at −1.05 eV. Within 1.5 eV of the Fermi level it is lowest (0.29) at −0.55 eV."]}, "run_times": {"this_property": ["Our DFT code, r²SCAN+rVV10 single point with density of states (8 atoms, 9×9×9 k-mesh, 16×16×16 k-mesh for the density of states): 54 s on 16 vCPUs (AMD EPYC)."]}}